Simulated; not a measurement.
{"formula": "Ba2GaBiP", "space_group": "P2_1/m", "property": "Bader charges", "method": {"name": "r²SCAN+rVV10, with Bader's analysis of the density", "program": "our DFT code", "known_error": "In our tests on over 100 crystals, our DFT code's and VASP's mean charges of an element differed by 0.01 e in the median, and by about 0.3 e at most, in perchlorates, where our DFT code's match a calculation with all the electrons."}, "notes": ["A Bader charge is not an oxidation state: in a salt it's usually smaller, and in an alloy it also counts how the atoms share the space.", "Our own script averages the atoms' charges, and gives any maximum of the density on a bond between two like atoms of a non-metal or metalloid to those atoms.", "Electrons between the atoms, as in an electride, count as an atom's unless the density has a maximum there.", "The values leave out spin–orbit coupling."], "values": {"mean_charges_e": {"Ba": 1.29, "Ga": -0.08, "Bi": -0.99, "P": -1.5}, "mean_basin_volumes_Å3": {"Ba": 30.7, "Ga": 24.7, "Bi": 51.1, "P": 35.9}}, "structure": {"cell": {"a": 7.647, "b": 4.647, "c": 10.226, "beta": 107.79}, "sites": [["Ba", "2e", 0.2127, 0.25, 0.395], ["Ba", "2e", 0.2436, 0.25, 0.9801], ["Ga", "2e", 0.5223, 0.25, 0.7229], ["Bi", "2e", 0.6864, 0.25, 0.2963], ["P", "2e", 0.83, 0.25, 0.8309]], "relaxed_in": "r²SCAN+rVV10", "starting_structure": "a calculated one from the Alexandria database"}, "ground_state": {"method": "r²SCAN+rVV10", "program": "our DFT code", "energy_above_hull_meV_per_atom": 49, "magnetic_order": "none"}, "run_times": {"this_property": ["Our DFT code, r²SCAN+rVV10 single point with Bader charges (10 atoms, 270 k-points): 21 s on 16 vCPUs (AMD EPYC)."]}}